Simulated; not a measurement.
{"formula": "Ba2LaInSe4", "space_group": "P2/m", "property": "surface energy and band edges", "of": {"face": "(0 0 1)", "termination": "half a plane of BaIn, with 2 Se at 2.03 Å beneath it as cut"}, "method": {"name": "r²SCAN+rVV10 on a slab, with HSE06 for the band edges that are marked so", "program": "dft", "known_error": "In our tests on ten faces, ionisation energies were on average 0.4 eV off in HSE06 and 0.8 in r²SCAN, and up to 1.1 and 1.7 too low (MgO), and seven faces' affinities 0.3 and 0.4 eV off on average, and up to 0.9 and 1.2; the surface energy is untested."}, "notes": ["The cut leaves half of one plane on each side, and a face that ends in a whole plane can have very different values.", "The cut breaks 8.6 Ba–Se (3.35 to 3.39 Å) and 8.6 In–Se (3.20 to 3.24 Å) bonds per nm², for the two new faces together.", "The slab is bare and stoichiometric. A learned potential (PET-OMat) chose its cut and starting positions, from which r²SCAN+rVV10 relaxed it, with its middle held. A reconstruction may have been missed."], "caution": "The crystal's structure or ground state is in some doubt; see the notes after the results.", "values": {"surface_energy_J_per_m2": 0.47, "ionisation_energy_eV": 2.59, "electron_affinity_eV": 2.37, "ionisation_energy_hse06_eV": 2.68, "electron_affinity_hse06_eV": 2.17, "gap_at_face_eV": 0.22, "tensile_surface_stress_averaged_over_directions_N_per_m": 0.0, "outer_atoms_move_out_from_slab_middle_A": {"In": -0.42, "Ba": -0.37}}, "structure": {"cell": {"a": 7.658, "b": 4.544, "c": 8.048, "beta": 108.99}, "sites": [["Ba", "1a", 0, 0, 0], ["Ba", "1f", 0, 0.5, 0.5], ["La", "1e", 0.5, 0.5, 0], ["In", "1g", 0.5, 0, 0.5], ["Se", "2m", 0.2703, 0, 0.7685], ["Se", "2n", 0.264, 0.5, 0.2341]], "relaxed_in": "r²SCAN+rVV10", "starting_structure": "a calculated one from the Alexandria database", "slab": {"atoms": 48, "thickness_A": 22.8, "surface_cell": {"a": 7.66, "b": 9.09, "gamma": 90.0}}}, "ground_state": {"method": "r²SCAN+rVV10", "program": "dft", "energy_above_hull_meV_per_atom": 115, "magnetic_order": "none"}, "notes_on_the_results": {"notes": ["The remaining notes are on the crystal's structure and ground state.", "In r²SCAN+rVV10, a gap as narrow as this crystal's is often half the real one, or less."]}, "run_times": {"this_property": ["The learned potential PET-OMat, first guess at the structure, which DFT may not use (8 atoms): 8 s on 4 vCPUs (Intel Xeon).", "The learned potential PET-OMat, screening and relaxations of candidate slabs, 3 runs (at most 128 atoms): from 57 s (1 face) to 5.5 min (13 faces) on 16 vCPUs (AMD EPYC), summing to 7.8 min.", "r²SCAN+rVV10 relaxation in a fixed cell, 6 runs (9 k-points, cell with vacuum): from 32 s (32 atoms, 6 steps) to 53 s (48 atoms, 6 steps) on 16 vCPUs, summing to 4.0 min.", "r²SCAN+rVV10 single point, 14 runs: from 8 s (16 atoms, 80 k-points) to 1.8 min (48 atoms, 16 k-points, cell with vacuum) on 16 vCPUs, summing to 9.0 min.", "r²SCAN+rVV10 single point, 2 runs (8 atoms): 19 s (176 k-points) and 27 s (168 k-points) on 4 vCPUs.", "r²SCAN+rVV10 single point with band energies, 3 runs (48 atoms, 16 k-points, cell with vacuum): from 73 s (bands at 17 k-points) to 1.8 min (bands at 14 k-points) on 16 vCPUs, summing to 4.5 min.", "r²SCAN+rVV10 single point with band energies, 2 runs (8 atoms, bands at 1 k-point): 8 s (80 k-points) and 18 s (54 k-points) on 4 vCPUs.", "HSE06 single point with band energies (8 atoms, 54 k-points, bands at 3 k-points): 40 s on 16 vCPUs (Intel Xeon).", "HSE06 single point, 3 runs (32 atoms, cell with vacuum): from 61 s (4 k-points) to 3.5 min (6 k-points) on 16 vCPUs, summing to 6.5 min.", "Together these used 8.8 vCPU-hours.", "These runs were for 4 cuts of its faces together."]}}